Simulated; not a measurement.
{"formula": "NiFeCrO4", "space_group": "P4_122", "property": "refractive index and optical absorption", "method": {"name": "r²SCAN+U by independent particles, moved to HSE06's gap, without excitons, local fields, phonons or spin–orbit coupling", "program": "dft", "known_error": "We have no test on magnets, and in our tests on 54 other crystals with direct gaps over 1.2 eV, it missed the refractive index measured below the gap by 3% on average."}, "notes": ["In a magnet one shift for all transitions is crude, and those within an ion's own shell, which colour many such crystals, are missing.", "The onsets share the error of HSE06's gap. In our tests on 44 magnetic insulators of 3d metals, HSE06 missed the measured gap, mostly an edge of absorption, by 0.7 eV on average, and was usually too wide.", "Coordinates of k are in the reciprocal axes of the conventional cell.", "The remaining notes are on the crystal's structure and ground state.", "In our tests on oxides, the gap in r²SCAN with a U missed measured ones by 0.5 eV on average, and was about as often too wide as too narrow.", "r²SCAN+U can choose the wrong magnetic order, or give one to a crystal that really has none."], "structure": {"cell": {"a": 5.879, "c": 8.306}, "sites": [["Ni", "4a", 0, 0.2473, 0], ["Fe", "4c", 0.2515, 0.2515, 0.375], ["Cr", "4b", 0.5, 0.2465, 0], ["O", "8d", 0.0146, 0.2582, 0.7522], ["O", "8d", 0.2585, 0.4859, 0.9886]], "relaxed_in": "r²SCAN+U (U = 2.4 eV on Ni, 2.5 eV on Fe and 1 eV on Cr)", "starting_structure": "a calculated one from the Open Quantum Materials Database"}, "values": {"refractive_index_at_long_wavelengths": 2.22, "electronic_permittivity": 4.94, "refractive_index_at_589_nm": 2.33, "birefringence_at_long_wavelengths": 0.001, "birefringence_at_589_nm": 0.004, "abbe_number": 14, "onset_of_direct_absorption_at_1_per_μm_eV": 3.31, "onset_above_band_gap_eV": 0.05, "onset_of_direct_absorption_at_10_per_μm_eV": 3.49, "direct_absorption_at_589_nm_per_μm": 0, "efficiency_of_an_ideal_solar_cell_0.5_μm_thick_by_direct_absorption_percent": 2.2}, "ground_state": {"method": "r²SCAN+U", "program": "dft", "energy_above_hull_meV_per_atom": 0, "magnetic_order": "ferrimagnetic"}, "notes_on_the_results": {"notes": ["Every transition is moved up by 1.10 eV, which makes the least direct gap 3.30 eV, as in HSE06. The band gap in HSE06 is 3.25 eV, and without phonons nothing is absorbed between the two.", "The transition across r²SCAN+U's least direct gap, at a point near k = (0, 0, 0.4), is weak: its Kane energy 2|p|²/m is 0.11 eV, as a mean over polarisations (0.03 across c and 0.26 along c). Several states lie at each end, and the Kane energy is summed over those at one end. The first transition at that point whose mean Kane energy is 1 eV or more lies 2.30 eV higher.", "The polarisations' onsets lie close together: their spread, from where one reaches 1 per μm to where all do, is 0.02 eV.", "Up to 10 eV, the mean ε₂, smoothed by 0.1 eV, has peaks of 4.5 at 3.9 eV, 4.1 at 6.2 eV and 7.3 at 7.5 eV."]}, "run_times": {"this_property": ["HSE06 single point with band energies (28 atoms, 32 k-points, bands at 4 k-points, spin-polarised): 1.9 min on 16 vCPUs (AMD EPYC).", "r²SCAN+U single point with independent-particle optics (28 atoms, 150 k-points, 75-point k-mesh for the optics, 274 bands, k·p interpolation between the k-points, spin-polarised): 88 s on 16 vCPUs (AMD EPYC).", "r²SCAN+U single point with independent-particle optics (28 atoms, 150 k-points, 1 k-point for the optics, 97 empty bands, spin-polarised): 1.7 min on 16 vCPUs (AMD EPYC).", "Together these used 81 vCPU-minutes."]}}